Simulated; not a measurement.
{"formula": "La2Rh3GaSi4", "space_group": "P-4m2", "property": "orbital make-up of the electronic states", "method": {"name": "r²SCAN, with Löwdin's projections of the states", "program": "our DFT code", "known_error": "In our tests on 61 crystals, our DFT code and VASP agreed within 0.05 eV on a centre and 1 point on a share nine times in ten, but another choice of orbitals often changes a share by 10 to 60% of itself, and typically moves a centre by 0.1 eV, or by 0.3 for an early metal's d and 0.7 for a metal's p."}, "notes": ["Our DFT code projects the states on free atoms' orbitals, made orthogonal by Löwdin's method, and our own script averages over energy, so counts and shares are approximate.", "A shell's centre is the mean energy of the middle 80% of its filled states, over all its element's atoms, and its marks are the means around their 10% and 90% points. Its count includes its share of the bonds, so a formally empty shell has one too.", "Energies are from the Fermi level, and states are counted down to −12 eV, or −17 for La 5d, Ga 4s, Ga 4p and Si 3p. A shell may have gaps between its marks, so its centre is a mean and needn't be a level. Weight in a distant band can pull a mark far out, and the centre too.", "Densities of states are of both spins, and are converged to about 5%, except beside narrow peaks and in dips. Those at the Fermi level are averaged over about 0.1 eV, so beside a steep edge they take in its tail.", "The rest of the states lies in shells that aren't named, such as most elements' outer s, or in no orbital, as between the atoms. Most metals' empty p shells aren't projected on, so their neighbours' counts and shares take in part of that weight.", "The d shell of La is wide enough to take in part of the neighbours' states, so its weight in the filled states and at the Fermi level can be too high.", "The f shell of La is empty in the free atom, so its count is mixed in from other states, and its weight in the filled states and at the Fermi level depends much on the projection."], "values": {"filled_shells": {"La 5d": {"electrons_per_atom": 2.2, "centre_eV": -2.7, "lower_mark_eV": -7.9, "upper_mark_eV": -0.3}, "La 4f": {"electrons_per_atom": 0.2, "centre_eV": -1.87, "lower_mark_eV": -5.3, "upper_mark_eV": -0.2}, "Rh 4d": {"electrons_per_atom": 8.4, "centre_eV": -2.79, "lower_mark_eV": -4.9, "upper_mark_eV": -1.0}, "Ga 4s": {"electrons_per_atom": 1.0, "centre_eV": -7.52, "lower_mark_eV": -10.2, "upper_mark_eV": -2.7}, "Ga 4p": {"electrons_per_atom": 2.2, "centre_eV": -4.27, "lower_mark_eV": -9.6, "upper_mark_eV": -0.9}, "Si 3p": {"electrons_per_atom": 2.7, "centre_eV": -3.4, "lower_mark_eV": -7.2, "upper_mark_eV": -0.6}}, "states_at_the_fermi_level_per_eV_per_atom": 0.51, "mean_states_per_eV_per_atom_in_ranges_from_the_fermi_level": {"−1.5 to 0 eV": 0.66, "−0.3 to 0 eV": 0.6, "0 to 0.3 eV": 0.45, "0 to 1.5 eV": 0.35}, "shares_at_the_fermi_level_percent": {"Si 3p": 29, "Rh 4d": 28, "La 5d": 26, "Ga 4p": 4, "La 4f": 3, "Ga 4s": 1, "the rest": 9}, "states_at_the_fermi_level_per_eV_per_atom_of_its_element": {"La 5d": 0.66, "La 4f": 0.085, "Rh 4d": 0.47, "Ga 4s": 0.05, "Ga 4p": 0.2, "Si 3p": 0.37}}, "structure": {"cell": {"a": 4.217, "c": 10.069}, "sites": [["La", "2g", 0, 0.5, 0.2557], ["Rh", "1a", 0, 0, 0], ["Rh", "2g", 0, 0.5, 0.6195], ["Ga", "1b", 0.5, 0.5, 0], ["Si", "1c", 0.5, 0.5, 0.5], ["Si", "1d", 0, 0, 0.5], ["Si", "2g", 0, 0.5, 0.8599]], "relaxed_in": "r²SCAN", "starting_structure": "a calculated one from the Alexandria database"}, "ground_state": {"method": "r²SCAN", "program": "our DFT code", "energy_above_hull_meV_per_atom": 60, "magnetic_order": "none"}, "notes_on_the_results": {"notes": ["Within 1.5 eV of the Fermi level the density of states, per eV and atom and averaged over about 0.1 eV, is highest (0.77) at −0.60 eV. Within 1.5 eV of the Fermi level it is lowest (0.27) at +1.15 eV."]}, "run_times": {"this_property": ["Our DFT code, r²SCAN single point with density of states (10 atoms, 324 k-points, 1,792-point k-mesh for the density of states): 29 s on 16 vCPUs (AMD EPYC)."]}}